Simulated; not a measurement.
{"formula": "Fe3Ge2", "space_group": "R-3m", "property": "surface energy and work function", "of": {"face": "(1 0 -1 1)", "termination": "FeGe, with Ge at 0.93 Å beneath it as cut"}, "method": {"name": "r²SCAN on a slab", "program": "dft", "known_error": "In our r²SCAN tests on four faces of Fe and Ni, work functions were 0.25 to 1.0 eV too low, and Fe's mean surface energy matched measurement; other magnets' are untested."}, "notes": ["The slab was started in the crystal's magnetic order, and no other was tried at the face.", "The surface stress is rough: in our test on one face of a metal, it went from 0.8 to 1.9 N/m with the mesh and the thickness.", "The moments are sizes, for each element's outermost atoms, however deep those lie. Each is within a sphere whose radius is about 0.4 of its atom's shortest bond, so a change in that bond at the face changes the value by that alone.", "The cut breaks 24.5 Fe–Ge (2.49 to 2.58 Å) and 12.3 Fe–Fe (2.53 Å) bonds per nm², for the two new faces together.", "The slab is bare and stoichiometric. A learned potential (PET-OMat) chose its cut and starting positions, from which r²SCAN relaxed it. A reconstruction may have been missed, and no other thickness was tried.", "The remaining notes are on the crystal's structure and ground state.", "r²SCAN puts the magnetic metals Cr, Fe and Co too low in energy beside many of their compounds, so one that has been made can seem unstable, most of all where that element is among its competing phases.", "r²SCAN can give a metal moments that are too large, or that the real one lacks, and can choose the wrong order."], "values": {"surface_energy_J_per_m2": 1.41, "work_function_eV": 4.63, "tensile_surface_stress_averaged_over_directions_N_per_m": 1.8, "outer_atoms_move_out_from_slab_middle_A": {"Fe": -0.06, "Ge": 0.14}, "moment_within_spheres_of_topmost_atoms_μB": {"Fe": 2.81}, "their_moment_within_spheres_in_the_crystal_μB": {"Fe": 2.46}}, "structure": {"cell": {"a": 5.009, "c": 19.053}, "sites": [["Fe", "18h", 0.1649, 0.8351, 0.4398], ["Ge", "6c", 0, 0, 0.1153], ["Ge", "6c", 0, 0, 0.3325]], "relaxed_in": "r²SCAN", "starting_structure": "a guess, made by putting other elements into another crystal's structure, and relaxing or resizing it with learned potentials", "slab": {"atoms": 60, "thickness_A": 12.7, "surface_cell": {"a": 5.01, "b": 13.03, "gamma": 90.0}}}, "ground_state": {"method": "r²SCAN", "program": "dft", "energy_above_hull_meV_per_atom": 24, "magnetic_order": "antiferromagnetic"}, "run_times": {"this_property": ["The learned potential PET-OMat, first guess at the structure, which DFT may not use (20 atoms): 7 s on 4 vCPUs (AMD EPYC).", "The learned potential PET-OMat, screening and relaxations of candidate slabs, 3 runs (at most 96 atoms): from 45 s (1 face) to 1.9 min (7 faces) on 16 vCPUs (AMD EPYC), summing to 3.5 min.", "r²SCAN relaxation in a fixed cell, 3 runs (spin-polarised, cell with vacuum): from 35 s (20 atoms, 64 k-points, 4 steps) to 3.5 min (60 atoms, 24 k-points, 5 steps) on 16 vCPUs (AMD EPYC), summing to 6.5 min.", "r²SCAN single point, 6 runs (spin-polarised): from 16 s (20 atoms, 121 k-points, cell with vacuum) to 2.7 min (60 atoms, 44 k-points, cell with vacuum) on 16 vCPUs (AMD EPYC), summing to 9.0 min.", "Together these used 5.1 vCPU-hours.", "These runs were for 3 cuts of its faces together."]}}